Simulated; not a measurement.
{"formula": "BiNi4O8", "space_group": "R-3", "property": "band gap", "method": {"name": "HSE06, without phonons or spin–orbit coupling", "program": "dft", "known_error": "In our tests on 44 magnetic insulators of 3d metals, HSE06 missed the measured gap, mostly an edge of absorption, by 0.7 eV on average, and was usually too wide."}, "notes": ["Those differ slightly, which adds to the error of any difference between the runs, and can by itself fail a check.", "Whether the gap is direct is judged in the zone of the magnetic cell, which is twice as large as the crystal's primitive cell and folds its bands.", "Spin–orbit coupling, which is left out, may narrow or close this gap.", "In our tests on 266 insulators with bismuth, it took 0.45 eV off the gap in the median, and up to 1.7.", "HSE06 can hold up moments and open a false gap in a compound that is really a metal, as many with one d electron or a mixed valence are.", "HSE06 with spin–orbit coupling isn't set up here for magnets.", "The remaining notes are on the crystal's structure and ground state.", "r²SCAN+U can choose the wrong magnetic order, or give one to a crystal that really has none."], "caution": "The crystal's structure or ground state is in some doubt; see the notes after the results.", "values": {"band_gap_eV": 0.67, "gap_type": "indirect, but nearly direct", "least_direct_gap_eV": 0.7, "band_gap_with_spin_orbit_eV": null, "sizes_of_the_largest_moments_within_atomic_spheres_μB": {"Ni": 1.67, "O": 0.13}}, "structure": {"cell": {"a": 5.768, "c": 15.442}, "sites": [["Bi", "3a", 0, 0, 0], ["Ni", "3b", 0, 0, 0.5], ["Ni", "9d", 0.5, 0, 0.5], ["O", "6c", 0, 0, 0.2229], ["O", "18f", 0.0121, 0.4834, 0.7601]], "relaxed_in": "r²SCAN+U (U = 2.4 eV on Ni)", "starting_structure": "a calculated one from the Alexandria database"}, "ground_state": {"method": "r²SCAN+U", "program": "dft", "energy_above_hull_meV_per_atom": 133, "band_gap_eV": 0.0, "band_gap_with_spin_orbit_eV": 0.0, "magnetic_order": "antiferromagnetic"}, "notes_on_the_results": {"notes": ["The structure was relaxed as a metal's, since r²SCAN+U leaves it no gap.", "The remaining notes are on the crystal's structure and ground state.", "The crystal comes out as a metal with its U, which suits insulators: a U favours moments, and an order of charges or orbitals that would open a gap can be missed."]}, "run_times": {"this_property": ["HSE06 single point with band energies, 2 runs (26 atoms, 60 k-points, spin-polarised): 3.2 min (bands at 10 k-points) and 3.2 min (bands at 7 k-points) on 32 vCPUs (AMD EPYC).", "PBEsol+U single point, 2 runs (26 atoms, 8 k-points, spin-polarised): 10 to 18 s each on 4 vCPUs (AMD EPYC).", "PBEsol+U search for the lowest filling of the orbitals (26 atoms, 8 k-points, spin-polarised, light settings): 1.9 min on 4 vCPUs (AMD EPYC).", "HSE06 single point with band energies (26 atoms, 60 k-points, bands at 10 k-points, spin-polarised): 20 min on 32 vCPUs (AMD EPYC).", "Together these used 14 vCPU-hours."]}}